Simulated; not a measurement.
{"material": "Ta(110) on TiSi-ended Ti₅Si₃(0001) (Mn₅Si₃ structure)", "family": "metal films on silicides and a germanide", "design": {"metal": "Ta(110)", "substrate": "Ti5Si3(0001):TiSi"}, "interface": "Ta(110) on TiSi-ended Ti₅Si₃(0001) (Mn₅Si₃ structure)", "metal_structure": "bcc", "model": "A clean film on a clean face, at 0 K. It is strained to a common cell with at least six of its atoms to a layer, and never to a smaller one or a multiple of that, even where the two lattices match, so it usually meets the face at many different sites. The work of adhesion is the work to part them, or twice the metal's surface energy if that is less. The contact angle follows from it by the Young–Dupré equation.", "method": "r²SCAN+rVV10 with PAW at 450 eV, in the DFT code. The learned potential PET-MAD searched for the face's reconstruction and the film's placing, and DFT relaxed the lowest that it found, with the ceramic's lower half held and the film's outer layers rigid. There is no dipole correction. Each material's crystal and surface energy, and an insulator's band edges, were calculated once beforehand, and aren't among this design's timed runs.", "check_against_measurements": {"summary": "No measurement of wetting was found for these crystals, so the values are unchecked. On insulating oxides and halides, the same method's changes were 0.73 J/m² off, against 0.84 for predicting none.", "properties": {}}, "warnings": ["This face's ending names its highest atoms, or an ionic crystal's highest cation, which needn't make up its whole outer plane."], "work_of_adhesion_J_per_m2": 4.24, "work_to_part_J_per_m2": 4.24, "work_to_part_before_sides_relax_J_per_m2": 4.77, "work_to_part_by_PET_MAD_J_per_m2": 3.89, "given_back_as_sides_relax_J_per_m2": {"film": 0.29, "ceramic": 0.23}, "contact_angle_degrees": 61, "metal_surface_energy_J_per_m2": 2.86, "ceramic_surface_energy_mean_of_both_faces_J_per_m2": 2.35, "first_layer_above_highest_ceramic_atom_angstrom": 1.91, "first_layer_to_nearest_ceramic_atom": {"Ta–Ti": {"least_angstrom": 2.63, "mean_angstrom": 2.84, "film_atoms": 18, "film_atoms_near_the_least": 15, "near_means_within_angstrom": 0.35}, "Ta–Si": {"least_angstrom": 2.52, "mean_angstrom": 2.64, "film_atoms": 18, "film_atoms_near_the_least": 17, "near_means_within_angstrom": 0.35}}, "in_the_top_angstrom_of_a_cell_of_the_bare_face": "3 Si and 3 Ti", "area_angstrom2": 143.5, "film_principal_strains": [0.0492, -0.0105], "angle_as_laid_between_film_shortest_in_plane_bond_and_face_shortest_repeat_degrees": 13.9, "k_mesh": [4, 2, 1], "crystals": ["Ti₅Si₃ is indexed in P63/mcm, with a = 7.432 Å, c = 5.100 Å, as DFT relaxed it. It started from the Crystallography Open Database's entry 1541130, which PET-MAD relaxed first."], "structure_relaxed_by_PET_MAD": {"cell_angstrom": [[-3.716, -6.436, 0.0], [14.864, -12.872, 0.0], [0.0, 0.0, 29.081]], "elements": ["Ti", "Ti", "Ti", "Ti", "Ti", "Ti", "Ti", "Ti", "Ti", "Si", "Si", "Si", "Si", "Si", "Si", "Si", "Si", "Si", "Ti", "Ti", "Ti", "Ti", "Ti", "Ti", "Ti", "Ti", "Ti", "Ti", "Ti", "Ti", "Ti", "Ti", "Ti", "Si", "Si", "Si", "Si", "Si", "Si", "Si", "Si", "Si", "Ti", "Ti", "Ti", "Ti", "Ti", "Ti", "Ti", "Ti", "Ti", "Ti", "Ti", "Ti", "Ti", "Ti", "Ti", "Si", "Si", "Si", "Si", "Si", "Si", "Si", "Si", "Si", "Ti", "Ti", "Ti", "Ti", "Ti", "Ti", "Ti", "Ti", "Ti", "Ti", "Ti", "Ti", "Ti", "Ti", "Ti", "Si", "Si", "Si", "Si", "Si", "Si", "Si", "Si", "Si", "Ti", "Ti", "Ti", "Ti", "Ti", "Ti", "Ta", "Ta", "Ta", "Ta", "Ta", "Ta", "Ta", "Ta", "Ta", "Ta", "Ta", "Ta", "Ta", "Ta", "Ta", "Ta", "Ta", "Ta", "Ta", "Ta", "Ta", "Ta", "Ta", "Ta", "Ta", "Ta", "Ta", "Ta", "Ta", "Ta", "Ta", "Ta", "Ta", "Ta", "Ta", "Ta", "Ta", "Ta", "Ta", "Ta", "Ta", "Ta", "Ta", "Ta", "Ta", "Ta", "Ta", "Ta", "Ta", "Ta", "Ta", "Ta", "Ta", "Ta", "Ta", "Ta", "Ta", "Ta", "Ta", "Ta", "Ta", "Ta", "Ta", "Ta", "Ta", "Ta", "Ta", "Ta", "Ta", "Ta", "Ta", "Ta"], "positions_angstrom": [[9.35, -12.757, 14.386], [-1.951, -6.454, 14.272], [5.386, -6.472, 14.118], [10.436, -17.705, 14.33], [2.769, -5.199, 14.087], [6.424, -11.214, 14.332], [-0.757, -1.564, 14.187], [2.721, -8.076, 14.238], [6.546, -14.239, 14.356], [12.127, -12.88, 14.619], [0.658, -6.583, 14.072], [4.311, -12.79, 14.629], [9.044, -15.327, 14.549], [1.53, -2.75, 14.583], [5.131, -8.909, 14.376], [-2.118, -3.804, 14.48], [1.357, -10.455, 14.617], [8.777, -10.162, 14.475], [11.251, -14.965, 13.233], [-0.053, -8.796, 13.345], [7.372, -8.477, 13.195], [11.186, -10.683, 13.505], [0.041, -4.3, 13.268], [3.622, -10.732, 13.312], [13.027, -12.862, 11.932], [1.917, -6.471, 11.777], [5.52, -12.845, 11.941], [8.391, -14.467, 11.965], [0.962, -1.634, 11.867], [4.594, -8.021, 11.852], [-2.747, -4.833, 11.91], [4.628, -4.817, 11.851], [8.341, -11.241, 11.959], [10.377, -12.827, 11.917], [-0.745, -6.474, 11.922], [6.611, -6.413, 11.804], [9.706, -16.754, 11.939], [2.235, -3.938, 11.807], [5.926, -10.308, 11.904], [-1.432, -2.537, 11.84], [2.227, -9.008, 11.827], [9.693, -8.948, 11.965], [11.159, -10.698, 10.665], [-0.009, -4.31, 10.582], [3.715, -10.726, 10.591], [11.147, -15.002, 10.613], [-0.015, -8.594, 10.6], [7.442, -8.587, 10.6], [9.289, -12.872, 9.332], [-1.859, -6.436, 9.332], [5.573, -6.436, 9.332], [10.219, -17.7, 9.332], [2.787, -4.828, 9.332], [6.503, -11.264, 9.332], [-0.929, -1.608, 9.332], [2.787, -8.044, 9.332], [6.503, -14.481, 9.332], [11.949, -12.872, 9.332], [0.801, -6.436, 9.332], [4.517, -12.872, 9.332], [8.889, -15.396, 9.332], [1.457, -2.524, 9.332], [5.173, -8.96, 9.332], [-2.259, -3.912, 9.332], [1.457, -10.348, 9.332], [8.889, -10.348, 9.332], [11.148, -15.017, 8.001], [-0.0, -8.581, 8.001], [7.432, -8.581, 8.001], [11.148, -10.727, 8.001], [0.001, -4.291, 8.001], [3.716, -10.727, 8.001], [12.989, -12.872, 6.938], [1.842, -6.436, 6.938], [5.557, -12.872, 6.938], [8.369, -14.496, 6.937], [0.937, -1.623, 6.937], [4.653, -8.059, 6.937], [-2.778, -4.812, 6.937], [4.653, -4.812, 6.937], [8.369, -11.248, 6.937], [10.355, -12.872, 6.653], [-0.793, -6.436, 6.653], [6.639, -6.436, 6.653], [9.686, -16.777, 6.653], [2.255, -3.905, 6.653], [5.971, -10.341, 6.653], [-1.462, -2.532, 6.656], [2.254, -8.968, 6.656], [9.686, -8.968, 6.656], [11.147, -10.726, 5.5], [-0.001, -4.29, 5.5], [3.715, -10.726, 5.5], [11.148, -15.017, 5.5], [0.0, -8.581, 5.5], [7.432, -8.581, 5.5], [1.007, -16.635, 16.544], [3.354, -14.852, 16.194], [5.609, -13.064, 16.804], [4.096, -17.736, 16.707], [6.374, -15.956, 16.634], [4.791, -20.497, 16.763], [7.055, -18.743, 16.753], [9.264, -16.965, 16.652], [7.791, -21.524, 16.226], [10.175, -19.748, 16.639], [12.392, -18.001, 16.699], [10.972, -22.603, 16.479], [13.38, -20.713, 16.673], [11.972, -25.362, 16.531], [14.261, -23.547, 16.531], [16.484, -21.718, 16.669], [15.142, -26.51, 16.534], [2.506, -11.853, 16.54], [3.189, -9.545, 18.881], [1.748, -14.226, 18.831], [3.946, -12.419, 18.922], [2.494, -17.091, 18.923], [4.742, -15.294, 18.871], [7.042, -13.545, 19.039], [5.574, -18.16, 18.985], [7.882, -16.382, 18.955], [6.463, -21.044, 18.908], [8.687, -19.246, 18.942], [10.933, -17.448, 18.936], [9.474, -22.087, 18.837], [11.776, -20.297, 18.928], [10.365, -24.91, 18.901], [12.624, -23.12, 18.862], [14.917, -21.33, 18.918], [13.491, -25.975, 18.888], [15.751, -24.205, 18.88], [0.96, -16.538, 21.25], [3.231, -14.75, 21.25], [5.502, -12.962, 21.25], [4.057, -17.611, 21.25], [6.328, -15.823, 21.25], [4.883, -20.471, 21.25], [7.153, -18.683, 21.25], [9.424, -16.896, 21.25], [7.979, -21.544, 21.25], [10.25, -19.756, 21.25], [12.521, -17.968, 21.25], [11.076, -22.616, 21.25], [13.346, -20.829, 21.25], [11.902, -25.477, 21.25], [14.172, -23.689, 21.25], [16.443, -21.901, 21.25], [14.998, -26.55, 21.25], [2.405, -11.89, 21.25], [3.128, -9.566, 23.58], [1.683, -14.214, 23.58], [3.954, -12.426, 23.58], [2.509, -17.074, 23.58], [4.779, -15.286, 23.58], [7.05, -13.499, 23.58], [5.605, -18.147, 23.58], [7.876, -16.359, 23.58], [6.431, -21.008, 23.58], [8.702, -19.22, 23.58], [10.972, -17.432, 23.58], [9.528, -22.08, 23.58], [11.798, -20.292, 23.58], [10.353, -24.941, 23.58], [12.624, -23.153, 23.58], [14.895, -21.365, 23.58], [13.45, -26.013, 23.58], [15.721, -24.226, 23.58]]}, "structure_relaxed_by_DFT": {"cell_angstrom": [[-3.716, -6.436, 0.0], [14.864, -12.872, 0.0], [0.0, 0.0, 29.081]], "elements": ["Ti", "Ti", "Ti", "Ti", "Ti", "Ti", "Ti", "Ti", "Ti", "Si", "Si", "Si", "Si", "Si", "Si", "Si", "Si", "Si", "Ti", "Ti", "Ti", "Ti", "Ti", "Ti", "Ti", "Ti", "Ti", "Ti", "Ti", "Ti", "Ti", "Ti", "Ti", "Si", "Si", "Si", "Si", "Si", "Si", "Si", "Si", "Si", "Ti", "Ti", "Ti", "Ti", "Ti", "Ti", "Ti", "Ti", "Ti", "Ti", "Ti", "Ti", "Ti", "Ti", "Ti", "Si", "Si", "Si", "Si", "Si", "Si", "Si", "Si", "Si", "Ti", "Ti", "Ti", "Ti", "Ti", "Ti", "Ti", "Ti", "Ti", "Ti", "Ti", "Ti", "Ti", "Ti", "Ti", "Si", "Si", "Si", "Si", "Si", "Si", "Si", "Si", "Si", "Ti", "Ti", "Ti", "Ti", "Ti", "Ti", "Ta", "Ta", "Ta", "Ta", "Ta", "Ta", "Ta", "Ta", "Ta", "Ta", "Ta", "Ta", "Ta", "Ta", "Ta", "Ta", "Ta", "Ta", "Ta", "Ta", "Ta", "Ta", "Ta", "Ta", "Ta", "Ta", "Ta", "Ta", "Ta", "Ta", "Ta", "Ta", "Ta", "Ta", "Ta", "Ta", "Ta", "Ta", "Ta", "Ta", "Ta", "Ta", "Ta", "Ta", "Ta", "Ta", "Ta", "Ta", "Ta", "Ta", "Ta", "Ta", "Ta", "Ta", "Ta", "Ta", "Ta", "Ta", "Ta", "Ta", "Ta", "Ta", "Ta", "Ta", "Ta", "Ta", "Ta", "Ta", "Ta", "Ta", "Ta", "Ta"], "positions_angstrom": [[9.343, -12.765, 14.374], [-1.926, -6.436, 14.264], [5.384, -6.473, 14.088], [10.458, -17.712, 14.298], [2.766, -5.189, 14.074], [6.403, -11.231, 14.311], [-0.748, -1.568, 14.168], [2.718, -8.074, 14.216], [6.5, -14.252, 14.366], [12.154, -12.869, 14.617], [0.668, -6.581, 14.044], [4.29, -12.774, 14.645], [9.014, -15.346, 14.515], [1.538, -2.724, 14.565], [5.125, -8.917, 14.357], [-2.103, -3.8, 14.444], [1.344, -10.464, 14.579], [8.75, -10.174, 14.442], [11.237, -14.963, 13.215], [-0.037, -8.777, 13.318], [7.359, -8.463, 13.164], [11.174, -10.724, 13.484], [0.075, -4.281, 13.233], [3.611, -10.726, 13.291], [13.012, -12.865, 11.919], [1.91, -6.464, 11.746], [5.528, -12.846, 11.923], [8.387, -14.478, 11.949], [0.948, -1.605, 11.85], [4.603, -8.026, 11.826], [-2.744, -4.824, 11.88], [4.626, -4.821, 11.845], [8.338, -11.235, 11.926], [10.369, -12.829, 11.898], [-0.729, -6.463, 11.924], [6.616, -6.411, 11.773], [9.706, -16.761, 11.92], [2.236, -3.919, 11.801], [5.926, -10.302, 11.904], [-1.439, -2.54, 11.833], [2.226, -9.008, 11.805], [9.684, -8.954, 11.973], [11.151, -10.698, 10.659], [-0.006, -4.304, 10.578], [3.724, -10.724, 10.585], [11.146, -15.005, 10.608], [-0.019, -8.591, 10.588], [7.445, -8.59, 10.589], [9.289, -12.872, 9.332], [-1.859, -6.436, 9.332], [5.573, -6.436, 9.332], [10.219, -17.7, 9.332], [2.787, -4.828, 9.332], [6.503, -11.264, 9.332], [-0.929, -1.608, 9.332], [2.787, -8.044, 9.332], [6.503, -14.481, 9.332], [11.949, -12.872, 9.332], [0.801, -6.436, 9.332], [4.517, -12.872, 9.332], [8.889, -15.396, 9.332], [1.457, -2.524, 9.332], [5.173, -8.96, 9.332], [-2.259, -3.912, 9.332], [1.457, -10.348, 9.332], [8.889, -10.348, 9.332], [11.148, -15.017, 8.001], [-0.0, -8.581, 8.001], [7.432, -8.581, 8.001], [11.148, -10.727, 8.001], [0.001, -4.291, 8.001], [3.716, -10.727, 8.001], [12.989, -12.872, 6.938], [1.842, -6.436, 6.938], [5.557, -12.872, 6.938], [8.369, -14.496, 6.937], [0.937, -1.623, 6.937], [4.653, -8.059, 6.937], [-2.778, -4.812, 6.937], [4.653, -4.812, 6.937], [8.369, -11.248, 6.937], [10.355, -12.872, 6.653], [-0.793, -6.436, 6.653], [6.639, -6.436, 6.653], [9.686, -16.777, 6.653], [2.255, -3.905, 6.653], [5.971, -10.341, 6.653], [-1.462, -2.532, 6.656], [2.254, -8.968, 6.656], [9.686, -8.968, 6.656], [11.147, -10.726, 5.5], [-0.001, -4.29, 5.5], [3.715, -10.726, 5.5], [11.148, -15.017, 5.5], [0.0, -8.581, 5.5], [7.432, -8.581, 5.5], [0.983, -16.685, 16.514], [3.36, -14.898, 16.14], [5.6, -13.087, 16.805], [4.081, -17.763, 16.667], [6.343, -15.99, 16.602], [4.798, -20.533, 16.736], [7.048, -18.768, 16.742], [9.249, -16.992, 16.59], [7.79, -21.545, 16.187], [10.184, -19.775, 16.627], [12.392, -18.012, 16.661], [10.963, -22.629, 16.453], [13.398, -20.718, 16.648], [11.993, -25.372, 16.502], [14.268, -23.561, 16.506], [16.484, -21.735, 16.634], [15.165, -26.537, 16.506], [2.47, -11.869, 16.513], [3.18, -9.554, 18.845], [1.737, -14.238, 18.79], [3.933, -12.421, 18.877], [2.474, -17.115, 18.872], [4.732, -15.298, 18.826], [7.053, -13.551, 18.993], [5.572, -18.17, 18.928], [7.892, -16.413, 18.891], [6.477, -21.058, 18.86], [8.691, -19.252, 18.898], [10.938, -17.492, 18.882], [9.49, -22.097, 18.799], [11.793, -20.307, 18.887], [10.366, -24.921, 18.846], [12.62, -23.129, 18.825], [14.93, -21.322, 18.875], [13.5, -25.981, 18.842], [15.751, -24.225, 18.834], [0.964, -16.548, 21.132], [3.235, -14.76, 21.132], [5.506, -12.972, 21.132], [4.061, -17.62, 21.132], [6.332, -15.832, 21.132], [4.887, -20.481, 21.132], [7.158, -18.693, 21.132], [9.428, -16.905, 21.132], [7.983, -21.553, 21.132], [10.254, -19.766, 21.132], [12.525, -17.978, 21.132], [11.08, -22.626, 21.132], [13.351, -20.838, 21.132], [11.906, -25.486, 21.132], [14.176, -23.699, 21.132], [16.447, -21.911, 21.132], [15.002, -26.559, 21.132], [2.41, -11.899, 21.132], [3.132, -9.575, 23.462], [1.687, -14.223, 23.462], [3.958, -12.436, 23.462], [2.513, -17.084, 23.462], [4.784, -15.296, 23.462], [7.054, -13.508, 23.462], [5.609, -18.156, 23.462], [7.88, -16.369, 23.462], [6.435, -21.017, 23.462], [8.706, -19.229, 23.462], [10.977, -17.441, 23.462], [9.532, -22.09, 23.462], [11.802, -20.302, 23.462], [10.357, -24.95, 23.462], [12.628, -23.162, 23.462], [14.899, -21.375, 23.462], [13.454, -26.023, 23.462], [15.725, -24.235, 23.462]]}, "notes_on_the_results": {"warnings": ["The ceramic's top, from which the height is taken, is at its highest Si, and 0.22 Å above the bare face's. Of the atoms in its outer 1 Å, 4 of 9 Si have risen by 0.14 to 0.22 Å, 3 of 10 Ti have risen by 0.11 to 0.17 Å, 1 of 9 Si has sunk by 0.38 Å and 2 of 10 Ti have sunk by 0.17 to 0.18 Å. The rest have kept their heights within 0.1 Å."]}, "run_times": ["search of a film's placings with PET-MAD (168 atoms): 115 s on 16 vCPUs (AMD EPYC).", "r²SCAN+rVV10 relaxation of a slab (168 atoms): 231 s on 60 vCPUs (AMD EPYC).", "r²SCAN+rVV10 relaxation of a slab, 4 runs (72 to 96 atoms): 52 to 668 s each on 16 vCPUs (AMD EPYC, Intel Xeon)."]}